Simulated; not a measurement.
{"property": "capture of carriers at a defect's level", "host": "α-quartz SiO₂", "formula": "SiO2", "space_group": "P3_221", "defect": "Au on a site of Si", "symbol": "Au_Si", "level": "(0/-1)", "series": ["Capture at the levels of Au_Si in α-quartz SiO₂", "Capture at the (0/-1) level of Au_Si in α-quartz SiO₂, alone and with a neighbouring defect", "Capture at the (0/-1) level of defects on a site of Si in α-quartz SiO₂", "Capture at the (0/-1) level of Au on a cation's site, in several hosts"], "method": "Every value is calculated by DFT, and not measured, in our plane-wave PAW DFT code. Each is under its method's name: the screened hybrid HSE06; DD-r²SCAN, which is r²SCAN with a share of 1/ε∞ = 0.417 of unscreened exact exchange; the middle-range hybrid HISS; or plain r²SCAN, whose gap is too narrow. The cell has 144 sites, on r²SCAN's lattice, with one mean-value k-point and smooth cutoffs centred on 510 eV (HSE06 and HISS) and 540 eV (DD-r²SCAN and r²SCAN). Each charge's start came from a search of many sites, shapes and spins in r²SCAN and HSE06. HSE06 relaxed those starts. To find two states that a downhill path joins, one charge's structure is then given the other charge and relaxed. Each method relaxed both states at those spins, and followed each along the line through the minima, with closed shells kept unpolarised. Lower electronic states were searched for at both minima's structures, and not at the other points. The points take a looser SCF tolerance than the default, which moved a test's energy by under 0.2 meV. Where the carrier leaves its orbital on the defect, the difference of the two curves is extended as a straight line. Levels have Kumagai and Oba's correction (Phys. Rev. B 89, 195205), and count from that method's own band edges. The ions beyond the cell are added, as a second vibration that a point charge displaces, to the relaxation energies, Huang–Rhys factors, light, barriers and cross-sections. Cross-sections follow Alkauskas, Yan and Van de Walle (Phys. Rev. B 90, 075202), on each method's anharmonic curves. All take HSE06's electron–phonon coupling with the bands within 26 meV of the edge, uncorrected for the cell's charge, and a point charge's Sommerfeld factor at HSE06's harmonic mean mass. That analysis is by our own code. There is no spin–orbit coupling, dispersion term, vibrational entropy or narrowing of the gap by vibrations.", "lab_check": {"result": "This kind missed most of the marks that were set before it was compared with measurements. Only its levels passed. The figures are HSE06's, mostly for Si, Ge and GaN, and no gate oxide or silicon nitride was checked.", "levels": "Passed in HSE06 and DD-r²SCAN, and missed in the other two. 55 of 57 were found, and missed by 0.13 eV on average (10% of the gap), and by up to 0.67. DD-r²SCAN's missed by 0.13, HISS's by 0.18 and r²SCAN's by 0.28. Differences within a host missed by 0.14 eV, which is 90% of their mean size, though those over 0.2 eV had the right sign in 93% of pairs. The only three in oxides (Ga₂O₃ and ZnO) were all about 0.4 eV too shallow (34 to 71% of their depth). HSE06's gaps of GaN and AlN are 8% too narrow, and the other hybrids' 5 to 16% too wide. Oxides' gaps may be further off.", "relaxation_energies": "Missed. 20 were too large by 0.17 eV on average (53% of the measured mean), as an offset and not a factor, and the other hybrids' were larger still. In GaN about 0.07 eV of that comes from how the measured ones are defined. Changes within a host were good to 28%, and those over 0.1 eV had the right sign in 96% of pairs. Ten phonon energies were 37% too low, largely as they leave out the ions beyond the cell.", "light": "Missed. All 16 energies were too low, by 0.45 eV on average (17%; DD-r²SCAN's missed by 12% and HISS's by 11%) and by up to 1.3 in ZnO, though changes over 0.2 eV within a host all had the right sign. Ten widths in GaN were within 11% on average, but their order was unreliable.", "cross_sections": "Missed badly. 30 of 44 got a value. The 16 that release under three times their relaxation energy were off by a median factor of 10, and by up to 10⁵. The other 14 were off by a median factor of about 6,000, and by up to 10¹⁰ or more, nearly all too low, as were all 7 at attractive centres.", "barriers": "Missed. The cross-sections' own had a value for only 11, which missed by 0.02 eV on average, or as much as their size. Of the 16 classical barriers on the curves, 8 were under 0.1 eV, and the rest were 0.12 to 2.3 eV. So a high barrier or a small cross-section here doesn't show that the real capture is slow."}, "known_error": "A random sample, of 69 levels of 25 defects, was repeated in HSE06 in a cell about twice as large, at one k-point. In gaps over 2 eV the levels moved by 0.3% of the gap on average, the relaxation energies by 1.5% of their mean and the barriers by 5% of theirs. In narrower gaps those were 1.3%, 7% and 27%, the last mostly in a few cases. Cross-sections typically moved under twofold, but at worst by over 10⁵ (in Ge). By the later, fuller set of those repeats, about one in nine distances between the minima, and one in seven Huang–Rhys factors, moved by 10% or more. Searching 26 crossings in all coordinates changed their barriers by about 20% of their mean, and lowered 5 by over 0.1 eV. In a small cell, VASP's HSE06 repeated 172 sums of the two relaxation energies to 0.3% of their mean in the wider gaps, and to 0.5% in the narrower. In one more it ended in another electronic state, and was 55% higher. A barrier that rests on an extended curve is rough. Searching 47 defects again, with three times the random moves, found a state that was over 0.1 eV lower at 5 of their 154 stable charges (3%), all in oxides.", "definitions": "Q is the mass-weighted distance along the straight line from the higher charge's minimum (x = 0) to the lower's (x = 1). A charge's relaxation energy is its energy at the other's structure above its own minimum. Its phonon energy is from the cell's curvature along Q about that minimum, and its Huang–Rhys factor counts the phonons in its relaxation. A barrier on the curves is the least classical energy at which the two states meet, with the carrier at its band's edge. Tunnelling or a crossing off the line can make a real activation energy far lower, and a repulsive centre's field adds to it. Marcus's is (released − λ)²/4λ, for the mean relaxation energy λ, where the two are within twofold. A capture is inverted if it releases more than the final charge's relaxation energy. Light's energies are vertical ones, between the level and that band's edge. They're given where they lie in the gap and both charges keep the carrier on the defect, and don't show that it glows. A width is at half height, for a Gaussian. It takes one vibration along the line for all those in the cell, and so is narrower than they would give wherever soft and stiff ones both take part. A cross-section is for direct capture by many phonons alone, into one final structure, and is the coefficient over √(3kT/m), with the density-of-states mass. It leaves out capture through excited or hydrogen-like states, other vibrations, Auger capture and light, so a real one can be far larger. The carrier is taken to be in its band, though many oxides trap holes by themselves. A host's atom between the sites, with an empty site beside it, has sometimes just swung aside by about 1 Å, with its bonds whole. A small v is a vacancy.", "notes_with_values_in_HSE06_unless_they_name_another_method": ["Some of these results are doubtful; see the notes after them."], "band_gap_eV": {"HSE06": 7.82, "DD-r²SCAN": 10.58, "HISS": 8.97, "r²SCAN": 6.61}, "level_above_valence_band_eV": {"HSE06": 2.22, "DD-r²SCAN": 3.56, "HISS": 2.61, "r²SCAN": 1.67}, "distance_between_the_minima_u½Å": {"HSE06": 2.58, "DD-r²SCAN": 3.42, "HISS": 3.23, "r²SCAN": 2.36}, "longest_move_of_an_atom_Å": {"HSE06": 0.18, "DD-r²SCAN": 0.35, "HISS": 0.31, "r²SCAN": 0.17}, "part_of_each_relaxation_energy_from_ions_beyond_the_cell_eV": 0.33, "states": [{"charge": 0, "net_spin_μB": 1, "structure_in_HSE06": "One O lies between the sites, with 1 Si at 1.60 Å and 1 Au at 1.92 Å. One Au lies on a 4-fold site of Si, with 4 O at 1.88 to 1.92 Å. A 2-fold site of O is empty, 1.36 Å from the O and 1.59 Å from the Au. Those two atoms are 1.92 Å apart.", "relaxation_energy_eV": {"HSE06": 0.94, "DD-r²SCAN": 1.07, "HISS": 1.04, "r²SCAN": 0.77}, "phonon_energy_meV": {"HSE06": 28, "DD-r²SCAN": 23, "HISS": 24, "r²SCAN": 27}, "Huang_Rhys_factor": {"HSE06": 25.0, "DD-r²SCAN": 35.0, "HISS": 33.0, "r²SCAN": 19.0}}, {"charge": -1, "net_spin_μB": 0, "structure_in_HSE06": "A 2-fold site of O is empty, 1.45 Å from the O and 1.65 Å from the Au.", "relaxation_energy_eV": {"HSE06": 1.01, "DD-r²SCAN": 1.11, "HISS": 1.08, "r²SCAN": 0.91}, "phonon_energy_meV": {"HSE06": 30, "DD-r²SCAN": 25, "HISS": 26, "r²SCAN": 30}, "Huang_Rhys_factor": {"HSE06": 25.0, "DD-r²SCAN": 34.0, "HISS": 32.0, "r²SCAN": 22.0}}], "electron_capture": {"reaction": "Au_Si(0) + e⁻ → Au_Si(-1)", "centre": "neutral", "energy_released_eV": {"HSE06": 5.61, "DD-r²SCAN": 7.02, "HISS": 6.36, "r²SCAN": 4.94}, "barrier_rests_on_an_extended_curve_in": "HSE06, DD-r²SCAN and HISS", "barrier_on_the_curves_eV": {"HSE06": "over 2.5", "DD-r²SCAN": "over 2.5", "HISS": "over 2.5", "r²SCAN": "over 2.5"}, "Marcus's_barrier_eV": {"HSE06": "over 2.5", "DD-r²SCAN": "over 2.5", "HISS": "over 2.5", "r²SCAN": "over 2.5"}, "emitted_light_eV": {"HSE06": 4.59, "DD-r²SCAN": 5.92, "HISS": 5.28, "r²SCAN": 4.03}, "its_width_at_0_K_eV": {"HSE06": 0.58, "DD-r²SCAN": 0.57, "HISS": 0.57, "r²SCAN": 0.57}, "absorbed_light_that_frees_the_carrier_eV": {"HSE06": 6.55, "DD-r²SCAN": 8.09, "HISS": 7.4, "r²SCAN": 5.71}, "doubts_on_the_cross_section": "In HSE06 the capture releases over three times its relaxation energy, where one vibration gives far too little, and other routes usually take over. The coupling along the line is very weak, as it is where symmetry forbids it, so other vibrations, or a band just past the edge, may carry the capture.", "direct_multiphonon_cross_section_at_300_K_cm²": {"HSE06": "under 1e-24", "r²SCAN": "under 1e-24"}, "in_HSE06": {"coupling_eV_per_u½Å": 0.0016, "coupling_taken_at": "Au_Si(0)", "Sommerfeld_factor_at_300_K": 1.0}}, "hole_capture": {"reaction": "Au_Si(-1) + h⁺ → Au_Si(0)", "centre": "attractive", "energy_released_eV": {"HSE06": 2.22, "DD-r²SCAN": 3.56, "HISS": 2.61, "r²SCAN": 1.67}, "barrier_rests_on_an_extended_curve_in": "HSE06, DD-r²SCAN, HISS and r²SCAN", "Marcus's_barrier_eV": {"HSE06": 0.39, "DD-r²SCAN": 1.4, "HISS": 0.57, "r²SCAN": 0.21}, "emitted_light_eV": {"HSE06": 1.27, "DD-r²SCAN": 2.49, "HISS": 1.57, "r²SCAN": 0.9}, "its_width_at_0_K_eV": {"DD-r²SCAN": 0.56, "HISS": 0.56, "r²SCAN": 0.52}, "absorbed_light_that_frees_the_carrier_eV": {"HSE06": 3.23, "DD-r²SCAN": 4.66, "HISS": 3.69, "r²SCAN": 2.58}, "doubts_on_the_cross_section": "With the coupling at Au_Si(-1) instead, HSE06 gives 1e-17 cm², though that coupling may be another orbital's. An attractive centre often captures much faster through its hydrogen-like states.", "direct_multiphonon_cross_section_at_300_K_cm²": {"HSE06": 3.1e-16, "r²SCAN": 3.2e-15}, "in_HSE06": {"coupling_eV_per_u½Å": 0.016, "coupling_taken_at": "Au_Si(0)", "Sommerfeld_factor_at_300_K": 63.0, "coefficient_at_300_K_cm³_per_s": 1.7e-09, "cross_section_cm²": {"150 K": 2.6e-16, "450 K": 5.2e-16}, "its_activation_energy_near_300_K_eV": 0.02}}, "agreement_between_methods": {"the_level_lies": {"in the gap's lower half": "HSE06, DD-r²SCAN, HISS and r²SCAN"}, "the_lower_barrier_on_the_curves_is": {"the hole's": "HSE06, DD-r²SCAN, HISS and r²SCAN"}, "the_electron's_capture_is": {"inverted": "HSE06, DD-r²SCAN, HISS and r²SCAN"}, "the_hole's_capture_is": {"inverted": "HSE06, DD-r²SCAN, HISS and r²SCAN"}, "range_of_λ_among_the_hybrids_as_percent_of_its_mean": 11}, "atoms_in_HSE06": {"orbital_that_takes_the_carrier": "By Löwdin's projections at x = 0.5 and one k-point, which can make like atoms differ, it has 31% on O2 (mostly p), 28% on O3 (mostly p) and 26% on Au1 (mostly d), and 1% on the half of the atoms that is furthest from the defect.", "bonds_and_near_distances_that_change_most_Å_from_0_to_-1": ["Si3–O3 1.648 → 1.590", "Si2–O2 1.647 → 1.592", "O3–Au1 1.888 → 1.938", "Au1–O2 1.879 → 1.929", "O4–Si4 1.590 → 1.567", "O5–Si3 1.612 → 1.633"], "columns": "atom | place at x = 0, in Å from the defect's middle | move to x = 1, in Å | moments at x = 0 and 1, in μB | Bader charges likewise", "nearest_atoms": ["O1 | 0.43 -0.77 0.41 | -0.07 -0.07 0.07 | 0.01 0.00 | -1.33 -1.38", "Au1 | -0.95 0.24 -0.46 | -0.06 -0.08 0.03 | 0.29 0.00 | 1.56 1.39", "Si1 | 1.60 -0.32 1.41 | -0.04 -0.02 0.00 | 0.00 0.00 | 3.33 3.33", "O2 | -1.88 0.26 1.17 | 0.00 0.15 0.09 | 0.30 0.00 | -1.11 -1.36", "O3 | -0.46 -0.48 -2.14 | 0.11 0.07 -0.03 | 0.28 0.00 | -1.14 -1.37", "O4 | -2.13 1.58 -1.13 | -0.07 -0.10 -0.03 | 0.01 0.00 | -1.34 -1.40", "Si2 | -3.51 0.24 1.42 | 0.05 0.04 0.04 | 0.01 0.00 | 3.33 3.33", "Si3 | 0.22 -1.92 -2.56 | 0.00 0.09 -0.01 | 0.01 0.00 | 3.33 3.33", "Si4 | -2.62 2.31 -2.46 | 0.02 -0.03 0.01 | 0.00 0.00 | 3.34 3.34", "O5 | -0.93 -2.94 -3.05 | 0.00 0.04 0.01 | 0.00 0.00 | -1.67 -1.68"]}, "curves_in_HSE06": {"columns": "x | Q in u½Å | the cell's energy in eV above its own minimum, of Au_Si(0) | of Au_Si(-1). Brackets mark a point that the curve leaves out, as one charge's electrons are changing their state there or before it, and a dash one that wasn't obtained.", "points": ["-2.25 | -5.80 | 2.580 | (5.708)", "-1.60 | -4.13 | 1.379 | 3.922", "-1.02 | -2.62 | 0.583 | 2.511", "-0.48 | -1.23 | 0.133 | 1.421", "0.00 | 0.00 | 0.000 | 0.681", "0.25 | 0.65 | 0.038 | 0.391", "0.50 | 1.29 | 0.155 | 0.177", "0.75 | 1.94 | 0.352 | 0.045", "1.00 | 2.58 | (0.609) | 0.000", "1.44 | 3.73 | (1.096) | 0.146", "1.90 | 4.90 | – | 0.603", "2.37 | 6.11 | – | 1.397", "2.87 | 7.40 | – | 2.591"]}, "host_crystal": {"primitive_cell_Å": ["4.9192 0.0000 0.0000", "-2.4596 4.2602 0.0000", "0.0000 0.0000 5.4160"], "supercell_matrix": [[-2, 1, 0], [-2, -3, 0], [2, 1, 2]], "nearest_image_Å": 13, "means_over_directions_in_r²SCAN": {"optical_permittivity": 2.4, "static_permittivity": 4.5, "mean_longitudinal_optical_phonon_meV": 124}, "masses_of_one_band_and_valley_in_HSE06": {"electron": {"density_of_states": 0.49, "harmonic_mean": 0.49}, "hole": {"density_of_states": 4.2, "harmonic_mean": 3.0}}}, "notes_on_the_results": {"notes_with_values_in_HSE06_unless_they_name_another_method": ["In HSE06 the carrier changes its orbital on the defect between the minima. The curves keep to one orbital, so barriers beyond that change are less sure.", "In DD-r²SCAN and HISS an atom ended over 0.25 Å from its start, so the values are for another structure than HSE06's.", "A level that involves a strongly relaxed state can depend on the cell. "]}, "run_times": ["HSE06 relaxation and search for lower electronic states in our DFT code, 3 runs (144 atoms): 29 to 37 s each on one H100.", "HSE06 in our DFT code: both charges' relaxations, the points of both curves, and the searches for lower electronic states (144 atoms): 128 s on one H100.", "HSE06 relaxation of the perfect supercell, and band edges in the primitive cell, in our DFT code (144 atoms): 15 s on one H200.", "HSE06 electron–phonon couplings with the band edges in our DFT code (144 atoms): 115 s on one H100.", "DD-r²SCAN in our DFT code: both charges' relaxations, the points of both curves, and the searches for lower electronic states (144 atoms): 222 s on one H100.", "DD-r²SCAN relaxation of the perfect supercell, and band edges in the primitive cell, in our DFT code (144 atoms): 14 s on one H200.", "HISS in our DFT code: both charges' relaxations, the points of both curves, and the searches for lower electronic states (144 atoms): 214 s on one H100.", "HISS relaxation of the perfect supercell, and band edges in the primitive cell, in our DFT code (144 atoms): 24 s on one H200.", "r²SCAN in our DFT code: both charges' relaxations, the points of both curves, and the searches for lower electronic states (144 atoms): 615 s on 32 vCPUs (AMD EPYC 9755).", "r²SCAN relaxation of the perfect supercell, and band edges in the primitive cell, in our DFT code (144 atoms): 10 s on 32 vCPUs (AMD EPYC)."]}